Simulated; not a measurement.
{"formula": "Li2S", "space_group": "Fm-3m", "property": "refractive index and optical absorption", "method": {"name": "r²SCAN by independent particles, moved to HSE06's gap, without excitons, local fields, phonons or spin–orbit coupling", "program": "dft", "known_error": "In our tests on 54 crystals with direct gaps over 1.2 eV, it missed the refractive index measured below the gap by 3% on average, while Abbe numbers were about a quarter too high, and absorption near the edge was often only half the measured."}, "notes": ["The remaining notes are on the crystal's structure and ground state.", "The gap in r²SCAN is typically 20 to 30% too narrow, by our tests."], "structure": {"cell": {"a": 5.69}, "sites": [["Li", "8c", 0.25, 0.25, 0.25], ["S", "4a", 0, 0, 0]], "relaxed_in": "r²SCAN", "starting_structure": "a measured one from the Crystallography Open Database"}, "values": {"refractive_index_at_long_wavelengths": 1.94, "electronic_permittivity": 3.76, "refractive_index_at_589_nm": 1.99, "abbe_number": 26, "onset_of_direct_absorption_at_1_per_μm_eV": 5.36, "onset_above_band_gap_eV": 1.02, "onset_of_direct_absorption_at_10_per_μm_eV": 5.71, "direct_absorption_at_589_nm_per_μm": 0, "efficiency_of_an_ideal_solar_cell_0.5_μm_thick_by_direct_absorption_percent": 0.0}, "ground_state": {"method": "r²SCAN", "program": "dft", "energy_above_hull_meV_per_atom": 0, "magnetic_order": "none"}, "notes_on_the_results": {"notes": ["Every transition is moved up by 0.39 eV, which makes the least direct gap 5.34 eV, as in HSE06. The band gap in HSE06 is 4.34 eV, and without phonons nothing is absorbed between the two.", "The transition across r²SCAN's least direct gap, at Γ, is allowed: its Kane energy 2|p|²/m is 9.73 eV, as a mean over polarisations. That is summed over the 3 transitions within about 0.03 eV of the lowest.", "Up to 12 eV, the mean ε₂, smoothed, has peaks of 9.6 at 7.6 eV and 12 at 8.1 eV.", "The onsets share the error of HSE06's gap. In our tests on crystals other than halides to which it gave 4 to 6 eV, HSE06 missed 14 measured band gaps by 0.4 eV on average, nearly always too narrow, and 28 edges of absorption by as much, either way."]}, "run_times": {"this_property": ["HSE06 single point with band energies (3 atoms, 5×5×5 k-mesh, bands at 1 k-point): 5 s on 16 vCPUs (AMD EPYC).", "r²SCAN single point with independent-particle optics, 2 runs (3 atoms, 7×7×7 k-mesh): 2 s (1 k-point for the optics, 7 empty bands) and 4 s (11 empty bands) on 4 vCPUs (AMD EPYC).", "Together these used 1.7 vCPU-minutes."]}}